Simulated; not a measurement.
{"formula": "Mg2C3", "space_group": "C2/m", "property": "point defect", "of": {"defect": "N on C's site", "site": ["C", "4i", 0.1957, 0, 0.2386]}, "method": {"name": "HSE06 supercell at one k-point, with the atoms held where r²SCAN left them after a search in PBEsol, and corrected for its size", "program": "VASP 6.6.1, with our DFT code for the band gap and the permittivities, and pydefect 0.10.1 for the correction", "known_error": "Twenty donors' levels were 0.13 eV from measured ones on average, but the eight deeper than 0.1 eV were 0.3 off and the worst 1.2."}, "notes": ["Charges from +1 to −1 were calculated, in a supercell of 80 atoms whose images lie 9.6 Å apart. There, at one mean-value k-point, away from Γ, VASP relaxed nine defect structures with PBEsol, and then, with r²SCAN, the best at each charge that the defect held. A relaxation stops, often at its first step in the second functional, once it is predicted to gain under 4 meV more in the first or 8 meV in the second, and that gain is counted. One that runs out of steps may have up to 50 meV left. The size correction (after Kumagai and Oba) uses a static permittivity of 13 to 20 by axis. Of two sites it is on the one that is lowest at a charge of +1, by 1.84 eV in PBEsol. Its other charges were started only there, and on another site its levels may differ.", "Only the nearest neighbours are listed, so longer bonds may be left out.", "The remaining notes are on the crystal's structure and ground state.", "The gap in r²SCAN is typically 20 to 30% too narrow, by our tests."], "caution": "Some of these results are doubtful; see the notes after them.", "values": {"host_band_gap_eV": 2.3, "stable_charges": null, "transition_levels": [{"charges": "+1/-1", "above_valence_band_eV": null, "below_conduction_band_eV": null}]}, "structure": {"cell": {"a": 4.773, "b": 4.678, "c": 5.012, "beta": 104.31}, "sites": [["Mg", "4i", 0.3083, 0, 0.6984], ["C", "2a", 0, 0, 0], ["C", "4i", 0.1957, 0, 0.2386]], "relaxed_in": "r²SCAN", "starting_structure": "a calculated one from the Materials Cloud three-dimensional crystals database, as copied in the data set Massive Atomic Diversity"}, "ground_state": {"method": "r²SCAN", "program": "our DFT code", "energy_above_hull_meV_per_atom": 112, "magnetic_order": "none"}, "notes_on_the_results": {"notes": ["VASP then ran HSE06 on four of the defect's structures and on the perfect cell, with the atoms held. Those are the states that were stable in r²SCAN or might become so, and the hybrid hasn't tested any other charge. The valence-band top is the perfect cell's highest level, moved by r²SCAN's step from its k-point to the true top, and the gap of 2.3 eV is HSE06's by our DFT code.", "As the Fermi level rises through the gap, the defect's charge seems to go from +1 to −1. (+1/−1) isn't settled: at a charge of 0, the study in r²SCAN, with self-interaction taken out, traps its electron, and the hybrid binds it less than that study does, and by under 0.6 eV if at all, on a structure from that study. Whatever that state's energy, the charges +1 and −1 cross 1.85 eV above the valence-band top and 0.45 eV below the conduction-band bottom, so the donor level is at least that deep. The charge of −1 may not be stable at all, since the state at a charge of 0 may lie lower.", "Counting from the valence-band top, the study from r²SCAN's energies, in the same gap, has (+1/0) at 1.76 eV; (0/−1) unsettled at 2.12 eV. That study's energy at a charge of 0 isn't plain r²SCAN's, whose self-interaction tends to spread a carrier. The trapped electron's energy is taken from its orbital, as calculated in the same structure without that carrier. Not all of that study's levels are settled.", "At a charge of +1, it has 1 C at 1.28 Å, where C had 1 C at 1.32 Å. At a charge of −1, it has 1 C at 1.40 Å, where C had 1 C at 1.32 Å, and lies 0.3 Å off the site.", "With self-interaction taken out, the study in r²SCAN traps an electron 0.55 eV from the conduction-band bottom, at a charge of 0. Methods can differ by half an eV or more on such a carrier, even on one structure.", "These further numbers aren't settled. A state at a charge of 0 isn't counted, since a carrier is bound less than in r²SCAN with its self-interaction taken out. If it is counted, then by HSE06's own states, at +1, 0 and −1, the metastable (+1/0) lies 0.19 eV below the conduction-band bottom.", "The remaining notes are on the crystal's structure and ground state.", "Another structure of this formula, one from the Materials Project in space group Pnnm, lies 53 meV per atom below the crystal."]}, "run_times": {"this_property": ["Our DFT code, r²SCAN single point (5 atoms, 192 k-points): 5 s on 4 vCPUs (AMD EPYC).", "Our DFT code, HSE06 single point with band energies (5 atoms, 192 k-points, bands at 5 k-points): 20 s on 16 vCPUs (AMD EPYC).", "Our DFT code, r²SCAN single point with band energies (5 atoms, 405 k-points, bands at 4 k-points): 7 s on 4 vCPUs (AMD EPYC).", "Our DFT code, r²SCAN DFPT Γ-point phonons, permittivity and Born charges with their ground state (5 atoms, 288 k-points, further k-points of its own for the field's response): 14 s on 16 vCPUs (AMD EPYC).", "pydefect, finite-size charge corrections, 13 runs: 2 to 5 s each on 4 vCPUs, summing to 40 s.", "Its runs, timed or not, include those on the perfect crystal, and the semilocal search for the defect's structures."]}}